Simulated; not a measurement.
{"formula": "FeClO2", "space_group": "P2/c", "property": "band gap", "method": {"name": "HSE06, without phonons or spin–orbit coupling", "program": "dft", "known_error": "In our tests on 44 magnetic insulators of 3d metals, HSE06 missed the measured gap, mostly an edge of absorption, by 0.7 eV on average, and was usually too wide."}, "notes": ["Whether the gap is direct is judged in the zone of the magnetic cell, which is twice as large as the crystal's primitive cell and folds its bands.", "The remaining notes are on the crystal's structure and ground state.", "The crystal's structure is within 0.1 Å of space group C2/m.", "r²SCAN+U can choose the wrong magnetic order, or give one to a crystal that really has none."], "values": {"band_gap_eV": 1.87, "gap_type": "indirect", "least_direct_gap_eV": 2.17, "sizes_of_the_largest_moments_within_atomic_spheres_μB": {"Fe": 4.06}}, "structure": {"cell": {"a": 6.263, "b": 3.199, "c": 5.477, "beta": 114.18}, "sites": [["Fe", "2e", 0, 0.2456, 0.25], ["Cl", "2f", 0.5, 0.7487, 0.25], ["O", "4g", 0.1645, 0.2535, 0.6642]], "relaxed_in": "r²SCAN+U (U = 2.5 eV on Fe)", "starting_structure": "a calculated one from the Alexandria database"}, "ground_state": {"method": "r²SCAN+U", "program": "dft", "energy_above_hull_meV_per_atom": 222, "band_gap_eV": 1.0, "magnetic_order": "antiferromagnetic"}, "notes_on_the_results": {"notes": ["The remaining notes are on the crystal's structure and ground state.", "The crystal's relaxation began in space group R-3m with 4 atoms in the primitive cell, and didn't keep that symmetry."]}, "run_times": {"this_property": ["HSE06 single point with band energies (16 atoms, 32 k-points, bands at 3 k-points, spin-polarised): 17 s on 16 vCPUs (AMD EPYC)."]}}